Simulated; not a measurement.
{"series": "A free film of tetragonal (P4₂/nmc) Hf0.5Zr0.5O2 with (101) faces, 5 layers of cations thick, bare", "what_changes": "the strain", "about": "These values are gathered from the members' own records, and the series may have further members that aren't given here. A pair of members is compared in the methods that have both. The methods disagree on it if two put it in opposite orders, each by more than any stated margin, and it's otherwise too close to tell if one is within that margin. Signs are counted likewise. A percentage is null where the mean size is within the margin. Agreement between methods doesn't show that they're right.", "quantities": [{"quantity": "the mean surface energy of its two faces, in J/m²", "methods_and_checks": ["Single points, in VASP unless another code is named, on r²SCAN+rVV10 structures that the learned potential PET-MAD searched, at 0 K with static nuclei. One-shot HSE06 is HSE06's energy and levels on r²SCAN+rVV10's orbitals, without self-consistency. r²SCAN+rVV10's bare surface energies, as means over Wulff shapes, against 17 measured on oxides, nearly all by calorimetry on powders: 28% off on average (our mark is 25%), and 7 are too large in size; the changes between them are 79% off (mark 50%), and 37 of 49 go the right way. This missed our marks. The measurements disagree too: monoclinic ZrO2 has 3.45 J/m² by its heat of solution (Radha et al., 2009), and 1.93 by that of adsorbing water (Drazin and Castro, 2015). r²SCAN+rVV10's shifts of the outer atoms, against 18 from diffraction on TiO2, Al2O3, MgO and ZnO: 64% off on average (our mark is 40%), and 12 are too large in size; 16 of 18 have the right sign. This missed our marks. A search with twice the effort, from another seed, found a lower form, by over 0.02 J/m², in 0 of 40 bare films that keep their phase. The largest gain was 0.00 J/m², or 0% of their mean surface energy. The records give the forms so found, but a film with no such start may have missed as much."], "members": [{"member": "at -3% biaxial strain", "r²SCAN+rVV10": 1.394, "r²SCAN": 1.243, "PBEsol": 1.116, "LDA": 1.161, "one-shot HSE06": 1.144}, {"member": "at -1.5% biaxial strain", "r²SCAN+rVV10": 1.4, "r²SCAN": 1.179, "PBEsol": 1.108, "LDA": 1.303, "one-shot HSE06": 1.076}, {"member": "at its crystal's own lattice", "note": "A film that we count as having left this phase is 0.03 J/m² lower in r²SCAN+rVV10.", "r²SCAN+rVV10": 1.507, "r²SCAN": 1.276, "PBEsol": 1.217, "LDA": 1.444, "one-shot HSE06": 1.18}, {"member": "at +1.5% biaxial strain", "note": "A film that we count as having left this phase is 0.06 J/m² lower in r²SCAN+rVV10.", "r²SCAN+rVV10": 1.576, "r²SCAN": 1.336, "PBEsol": 1.266, "LDA": 1.496, "one-shot HSE06": 1.224}, {"member": "at +3% biaxial strain", "note": "A film that we count as having left this phase is 0.07 J/m² lower in r²SCAN+rVV10.", "r²SCAN+rVV10": 1.62, "r²SCAN": 1.383, "PBEsol": 1.311, "LDA": 1.538, "one-shot HSE06": 1.268}, {"member": "with its lattice free", "r²SCAN+rVV10": 1.346, "r²SCAN": 1.145, "PBEsol": 1.051, "LDA": 1.192, "one-shot HSE06": 1.02}], "agreement": {"margin": 0.02, "all methods": {"on_each_member's_sign": {"agree": 6, "disagree": 0}, "on_each_pair's_order": {"agree": 13, "disagree": 2}}, "r²SCAN against r²SCAN+rVV10": {"on_each_member's_sign": {"agree": 6, "disagree": 0}, "on_each_pair's_order": {"agree": 14, "disagree": 0, "too_close_to_tell": 1}, "mean_difference": -0.213, "mean_absolute_difference_as_percent_of_the_mean_size": 14.5, "mean_absolute_difference_in_changes_between_members_as_percent_of_their_mean_size": 27.8}, "PBEsol against r²SCAN+rVV10": {"on_each_member's_sign": {"agree": 6, "disagree": 0}, "on_each_pair's_order": {"agree": 14, "disagree": 0, "too_close_to_tell": 1}, "mean_difference": -0.296, "mean_absolute_difference_as_percent_of_the_mean_size": 20.1, "mean_absolute_difference_in_changes_between_members_as_percent_of_their_mean_size": 10.9}, "LDA against r²SCAN+rVV10": {"on_each_member's_sign": {"agree": 6, "disagree": 0}, "on_each_pair's_order": {"agree": 13, "disagree": 1, "too_close_to_tell": 1}, "mean_difference": -0.118, "mean_absolute_difference_as_percent_of_the_mean_size": 8.0, "mean_absolute_difference_in_changes_between_members_as_percent_of_their_mean_size": 53.7}, "one-shot HSE06 against r²SCAN+rVV10": {"on_each_member's_sign": {"agree": 6, "disagree": 0}, "on_each_pair's_order": {"agree": 14, "disagree": 0, "too_close_to_tell": 1}, "mean_difference": -0.322, "mean_absolute_difference_as_percent_of_the_mean_size": 21.8, "mean_absolute_difference_in_changes_between_members_as_percent_of_their_mean_size": 29.4}}}, {"quantity": "the film's energy over the compound's usual crystal, in meV per cation", "methods_and_checks": ["Single points, in VASP unless another code is named, on r²SCAN+rVV10 structures that the learned potential PET-MAD searched, at 0 K with static nuclei. One-shot HSE06 is HSE06's energy and levels on r²SCAN+rVV10's orbitals, without self-consistency. r²SCAN+rVV10's bare surface energies, as means over Wulff shapes, against 17 measured on oxides, nearly all by calorimetry on powders: 28% off on average (our mark is 25%), and 7 are too large in size; the changes between them are 79% off (mark 50%), and 37 of 49 go the right way. This missed our marks. The measurements disagree too: monoclinic ZrO2 has 3.45 J/m² by its heat of solution (Radha et al., 2009), and 1.93 by that of adsorbing water (Drazin and Castro, 2015). r²SCAN+rVV10's shifts of the outer atoms, against 18 from diffraction on TiO2, Al2O3, MgO and ZnO: 64% off on average (our mark is 40%), and 12 are too large in size; 16 of 18 have the right sign. This missed our marks. A search with twice the effort, from another seed, found a lower form, by over 0.02 J/m², in 0 of 40 bare films that keep their phase. The largest gain was 0.00 J/m², or 0% of their mean surface energy. The records give the forms so found, but a film with no such start may have missed as much."], "members": [{"member": "at -3% biaxial strain", "r²SCAN+rVV10": 475.5, "r²SCAN": 437.0, "PBEsol": 405.1, "LDA": 427.0, "one-shot HSE06": 414.3}, {"member": "at -1.5% biaxial strain", "r²SCAN+rVV10": 485.7, "r²SCAN": 445.2, "PBEsol": 415.4, "LDA": 442.2, "one-shot HSE06": 425.5}, {"member": "at its crystal's own lattice", "note": "A film that we count as having left this phase is 0.03 J/m² lower in r²SCAN+rVV10.", "r²SCAN+rVV10": 519.0, "r²SCAN": 473.2, "PBEsol": 449.1, "LDA": 491.0, "one-shot HSE06": 457.9}, {"member": "at +1.5% biaxial strain", "note": "A film that we count as having left this phase is 0.06 J/m² lower in r²SCAN+rVV10.", "r²SCAN+rVV10": 561.8, "r²SCAN": 507.4, "PBEsol": 485.4, "LDA": 543.0, "one-shot HSE06": 490.0}, {"member": "at +3% biaxial strain", "note": "A film that we count as having left this phase is 0.07 J/m² lower in r²SCAN+rVV10.", "r²SCAN+rVV10": 618.8, "r²SCAN": 557.4, "PBEsol": 539.7, "LDA": 613.5, "one-shot HSE06": 540.7}, {"member": "with its lattice free", "r²SCAN+rVV10": 473.6, "r²SCAN": 436.4, "PBEsol": 402.3, "LDA": 420.2, "one-shot HSE06": 412.8}], "agreement": {"margin": 3.0, "all methods": {"on_each_member's_sign": {"agree": 6, "disagree": 0}, "on_each_pair's_order": {"agree": 14, "disagree": 0, "too_close_to_tell": 1}}, "r²SCAN against r²SCAN+rVV10": {"on_each_member's_sign": {"agree": 6, "disagree": 0}, "on_each_pair's_order": {"agree": 14, "disagree": 0, "too_close_to_tell": 1}, "mean_difference": -46.3, "mean_absolute_difference_as_percent_of_the_mean_size": 8.9, "mean_absolute_difference_in_changes_between_members_as_percent_of_their_mean_size": 17.1}, "PBEsol against r²SCAN+rVV10": {"on_each_member's_sign": {"agree": 6, "disagree": 0}, "on_each_pair's_order": {"agree": 14, "disagree": 0, "too_close_to_tell": 1}, "mean_difference": -72.9, "mean_absolute_difference_as_percent_of_the_mean_size": 14.0, "mean_absolute_difference_in_changes_between_members_as_percent_of_their_mean_size": 6.4}, "LDA against r²SCAN+rVV10": {"on_each_member's_sign": {"agree": 6, "disagree": 0}, "on_each_pair's_order": {"agree": 14, "disagree": 0, "too_close_to_tell": 1}, "mean_difference": -32.9, "mean_absolute_difference_as_percent_of_the_mean_size": 6.3, "mean_absolute_difference_in_changes_between_members_as_percent_of_their_mean_size": 33.9}, "one-shot HSE06 against r²SCAN+rVV10": {"on_each_member's_sign": {"agree": 6, "disagree": 0}, "on_each_pair's_order": {"agree": 14, "disagree": 0, "too_close_to_tell": 1}, "mean_difference": -65.5, "mean_absolute_difference_as_percent_of_the_mean_size": 12.5, "mean_absolute_difference_in_changes_between_members_as_percent_of_their_mean_size": 12.0}}}, {"quantity": "the film's gap, in eV", "methods_and_checks": ["Single points, in VASP unless another code is named, on r²SCAN+rVV10 structures that the learned potential PET-MAD searched, at 0 K with static nuclei. One-shot HSE06 is HSE06's energy and levels on r²SCAN+rVV10's orbitals, without self-consistency. The crystals' ionisation energies in HSE06, one-shot or self-consistent, against 9 from photoemission on oxides and GaN: 7% off on average (our mark is 10%), and 3 are too large in size; the changes between them are 71% off (mark 50%), and 24 of 27 go the right way. This missed our marks. A search with twice the effort, from another seed, found a lower form, by over 0.02 J/m², in 0 of 40 bare films that keep their phase. The largest gain was 0.00 J/m², or 0% of their mean surface energy. The records give the forms so found, but a film with no such start may have missed as much. One-shot gaps are wider than self-consistent ones by 10% in TiO2, 32% in CeO2, and within 5% of them in our other compounds that had both."], "members": [{"member": "at -3% biaxial strain", "r²SCAN+rVV10": 4.22, "one-shot HSE06": 5.45}, {"member": "at -1.5% biaxial strain", "r²SCAN+rVV10": 4.43, "one-shot HSE06": 5.68}, {"member": "at its crystal's own lattice", "note": "A film that we count as having left this phase is 0.03 J/m² lower in r²SCAN+rVV10.", "r²SCAN+rVV10": 4.38, "one-shot HSE06": 5.63}, {"member": "at +1.5% biaxial strain", "note": "A film that we count as having left this phase is 0.06 J/m² lower in r²SCAN+rVV10.", "r²SCAN+rVV10": 4.36, "one-shot HSE06": 5.57}, {"member": "at +3% biaxial strain", "note": "A film that we count as having left this phase is 0.07 J/m² lower in r²SCAN+rVV10.", "r²SCAN+rVV10": 4.21, "one-shot HSE06": 5.42}, {"member": "with its lattice free", "r²SCAN+rVV10": 4.46, "one-shot HSE06": 5.71}], "agreement": {"margin": 0.05, "one-shot HSE06 against r²SCAN+rVV10": {"on_each_member's_sign": {"agree": 6, "disagree": 0}, "on_each_pair's_order": {"agree": 11, "disagree": 0, "too_close_to_tell": 4}, "mean_difference": 1.23, "mean_absolute_difference_as_percent_of_the_mean_size": 28.4, "mean_absolute_difference_in_changes_between_members_as_percent_of_their_mean_size": 17.9}}}, {"quantity": "the crystal's ionisation energy through the film's faces, as their mean, in eV", "methods_and_checks": ["Single points, in VASP unless another code is named, on r²SCAN+rVV10 structures that the learned potential PET-MAD searched, at 0 K with static nuclei. One-shot HSE06 is HSE06's energy and levels on r²SCAN+rVV10's orbitals, without self-consistency. The crystals' ionisation energies in HSE06, one-shot or self-consistent, against 9 from photoemission on oxides and GaN: 7% off on average (our mark is 10%), and 3 are too large in size; the changes between them are 71% off (mark 50%), and 24 of 27 go the right way. This missed our marks. A search with twice the effort, from another seed, found a lower form, by over 0.02 J/m², in 0 of 40 bare films that keep their phase. The largest gain was 0.00 J/m², or 0% of their mean surface energy. The records give the forms so found, but a film with no such start may have missed as much. One-shot gaps are wider than self-consistent ones by 10% in TiO2, 32% in CeO2, and within 5% of them in our other compounds that had both."], "members": [{"member": "at -3% biaxial strain", "r²SCAN+rVV10": 7.7, "one-shot HSE06": 8.42}, {"member": "at -1.5% biaxial strain", "r²SCAN+rVV10": 7.72, "one-shot HSE06": 8.42}, {"member": "at its crystal's own lattice", "note": "A film that we count as having left this phase is 0.03 J/m² lower in r²SCAN+rVV10.", "r²SCAN+rVV10": 7.64, "one-shot HSE06": 8.34}, {"member": "at +1.5% biaxial strain", "note": "A film that we count as having left this phase is 0.06 J/m² lower in r²SCAN+rVV10.", "r²SCAN+rVV10": 7.55, "one-shot HSE06": 8.25}, {"member": "at +3% biaxial strain", "note": "A film that we count as having left this phase is 0.07 J/m² lower in r²SCAN+rVV10.", "r²SCAN+rVV10": 7.42, "one-shot HSE06": 8.12}, {"member": "with its lattice free", "r²SCAN+rVV10": 7.77, "one-shot HSE06": 8.47}], "agreement": {"margin": 0.05, "one-shot HSE06 against r²SCAN+rVV10": {"on_each_member's_sign": {"agree": 6, "disagree": 0}, "on_each_pair's_order": {"agree": 12, "disagree": 0, "too_close_to_tell": 3}, "mean_difference": 0.703, "mean_absolute_difference_as_percent_of_the_mean_size": 9.2, "mean_absolute_difference_in_changes_between_members_as_percent_of_their_mean_size": 4.3}}}, {"quantity": "the mean surface stress, in N/m", "methods_and_checks": ["Single points, in VASP unless another code is named, on r²SCAN+rVV10 structures that the learned potential PET-MAD searched, at 0 K with static nuclei. One-shot HSE06 is HSE06's energy and levels on r²SCAN+rVV10's orbitals, without self-consistency. It hasn't been checked against measurements. A search with twice the effort, from another seed, found a lower form, by over 0.02 J/m², in 0 of 40 bare films that keep their phase. The largest gain was 0.00 J/m², or 0% of their mean surface energy. The records give the forms so found, but a film with no such start may have missed as much."], "members": [{"member": "at -3% biaxial strain", "r²SCAN+rVV10": -0.96}, {"member": "at -1.5% biaxial strain", "r²SCAN+rVV10": 4.5}, {"member": "at its crystal's own lattice", "note": "A film that we count as having left this phase is 0.03 J/m² lower in r²SCAN+rVV10.", "r²SCAN+rVV10": 5.32}, {"member": "at +1.5% biaxial strain", "note": "A film that we count as having left this phase is 0.06 J/m² lower in r²SCAN+rVV10.", "r²SCAN+rVV10": 2.67}, {"member": "at +3% biaxial strain", "note": "A film that we count as having left this phase is 0.07 J/m² lower in r²SCAN+rVV10.", "r²SCAN+rVV10": 2.34}]}, {"quantity": "the vacuum's level beside the polarisation's negative face, over that beside its positive one, in eV", "methods_and_checks": ["Single points, in VASP unless another code is named, on r²SCAN+rVV10 structures that the learned potential PET-MAD searched, at 0 K with static nuclei. One-shot HSE06 is HSE06's energy and levels on r²SCAN+rVV10's orbitals, without self-consistency. It hasn't been checked against measurements. A search with twice the effort, from another seed, found a lower form, by over 0.02 J/m², in 0 of 40 bare films that keep their phase. The largest gain was 0.00 J/m², or 0% of their mean surface energy. The records give the forms so found, but a film with no such start may have missed as much."], "members": [{"member": "at -3% biaxial strain", "r²SCAN+rVV10": 0.56, "r²SCAN": 0.56, "PBEsol": 0.52, "LDA": 0.52}, {"member": "at -1.5% biaxial strain", "r²SCAN+rVV10": 0.06, "r²SCAN": 0.07, "PBEsol": 0.06, "LDA": 0.05}, {"member": "at +1.5% biaxial strain", "note": "A film that we count as having left this phase is 0.06 J/m² lower in r²SCAN+rVV10.", "r²SCAN+rVV10": 0.07, "r²SCAN": 0.07, "PBEsol": 0.06, "LDA": 0.08}, {"member": "at +3% biaxial strain", "note": "A film that we count as having left this phase is 0.07 J/m² lower in r²SCAN+rVV10.", "r²SCAN+rVV10": 0.11, "r²SCAN": 0.11, "PBEsol": 0.1, "LDA": 0.11}], "agreement": {"margin": 0.05, "all methods": {"on_each_member's_sign": {"agree": 3, "disagree": 0, "too_close_to_tell": 1}, "on_each_pair's_order": {"agree": 3, "disagree": 0, "too_close_to_tell": 3}}, "r²SCAN against r²SCAN+rVV10": {"on_each_member's_sign": {"agree": 4, "disagree": 0}, "on_each_pair's_order": {"agree": 3, "disagree": 0, "too_close_to_tell": 3}, "mean_difference": 0.0025, "mean_absolute_difference_as_percent_of_the_mean_size": 1.3, "mean_absolute_difference_in_changes_between_members_as_percent_of_their_mean_size": 1.9}, "PBEsol against r²SCAN+rVV10": {"on_each_member's_sign": {"agree": 4, "disagree": 0}, "on_each_pair's_order": {"agree": 3, "disagree": 0, "too_close_to_tell": 3}, "mean_difference": -0.015, "mean_absolute_difference_as_percent_of_the_mean_size": 7.5, "mean_absolute_difference_in_changes_between_members_as_percent_of_their_mean_size": 7.8}, "LDA against r²SCAN+rVV10": {"on_each_member's_sign": {"agree": 3, "disagree": 0, "too_close_to_tell": 1}, "on_each_pair's_order": {"agree": 3, "disagree": 0, "too_close_to_tell": 3}, "mean_difference": -0.01, "mean_absolute_difference_as_percent_of_the_mean_size": 7.5, "mean_absolute_difference_in_changes_between_members_as_percent_of_their_mean_size": 10.4}}}]}